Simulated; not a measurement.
{"formula": "Ca3ThZr2N6", "space_group": "C2/m", "property": "refractive index and optical absorption", "method": {"name": "r²SCAN by independent particles, moved to HSE06's gap, without excitons, local fields, phonons or spin–orbit coupling", "program": "dft", "known_error": "In our tests on 54 crystals with direct gaps over 1.2 eV, it missed the refractive index measured below the gap by 3% on average, while Abbe numbers were about a quarter too high, and absorption near the edge was often only half the measured."}, "notes": ["The onsets share the error of HSE06's gap. In our tests on 150 semiconductors to which it gave 1 to 4 eV, HSE06 missed the measured gap by 0.3 eV on average, and was up to about 1 eV too narrow in ionic ones.", "Coordinates of k are in the reciprocal axes of the conventional cell.", "The remaining notes are on the crystal's structure and ground state.", "The gap in r²SCAN is typically 20 to 30% too narrow, by our tests."], "caution": "Some of these results are doubtful; see the notes after them.", "structure": {"cell": {"a": 5.95, "b": 10.309, "c": 5.986, "beta": 109.29}, "sites": [["Ca", "2a", 0, 0, 0], ["Ca", "4g", 0, 0.3293, 0], ["Th", "2d", 0, 0.5, 0.5], ["Zr", "4h", 0, 0.1664, 0.5], ["N", "4i", 0.2208, 0, 0.7182], ["N", "8j", 0.2478, 0.3244, 0.7166]], "relaxed_in": "r²SCAN", "starting_structure": "a calculated one from the Alexandria database"}, "values": {"refractive_index_at_long_wavelengths": 2.7, "electronic_permittivity": 7.27, "refractive_index_at_589_nm": 3.15, "refractive_index_at_589_nm_by_polarisation": {"nearly perpendicular to the ab plane": 2.97, "along b": 3.24, "at 4° from a": 3.25}, "birefringence_at_long_wavelengths": 0.17, "birefringence_at_589_nm": 0.277, "abbe_number": null, "onset_of_direct_absorption_at_1_per_μm_eV": 1.94, "onset_above_band_gap_eV": 0.14, "onset_of_direct_absorption_at_10_per_μm_eV": 2.3, "direct_absorption_at_589_nm_per_μm": 5.5, "efficiency_of_an_ideal_solar_cell_0.5_μm_thick_by_direct_absorption_percent": 21.8}, "ground_state": {"method": "r²SCAN", "program": "dft", "energy_above_hull_meV_per_atom": 43, "magnetic_order": "none"}, "notes_on_the_results": {"notes": ["Every transition is moved up by 0.63 eV, which makes the least direct gap 1.94 eV, as in HSE06. The band gap in HSE06 is 1.80 eV, and without phonons nothing is absorbed between the two.", "The transition across r²SCAN's least direct gap, at the zone-boundary point k = (0.5, 0.5, −0.5), is weak: its Kane energy 2|p|²/m is 0.96 eV, as a mean over polarisations. The first transition at that point whose mean Kane energy is 1 eV or more lies 1.87 eV higher.", "Some polarisation reaches 1 per μm at 1.94 eV, and at 2.19 eV all of them do, a spread of 0.25 eV. The first polarisation lies at 8° from a and the last nearly perpendicular to the ab plane, 88° apart.", "Up to 9 eV, the mean ε₂, smoothed by 0.1 eV, has peaks of 5.7 at 4.4 eV and 7.5 at 6.7 eV.", "Light of 589 nm lies above the direct gap, so the index there is the real part of a complex one, which we haven't tested and which can change fast with the wavelength. The mean index rises by 0.0107 from 656 to 486 nm, for an Abbe number of 201.4, which doesn't count, since the crystal absorbs at or near those wavelengths.", "Sunlight (AM1.5G) offers 19.6 mA/cm² above the band gap of 1.80 eV, of which a film 500 nm thick on a mirror, with no reflection at its front, absorbs 15.9 by direct transitions. With only the radiative loss of a perfect absorber with that gap, a film's efficiency would be 21.8%.", "Spin–orbit coupling, which is left out, narrows the least direct gap by 0.12 eV, and may move the onsets by as much."]}, "run_times": {"this_property": ["HSE06 single point with band energies (12 atoms, 100 k-points, bands at 4 k-points): 39 s on 16 vCPUs (Intel Xeon).", "r²SCAN single point with independent-particle optics (12 atoms, 96 k-points, 48-point k-mesh for the optics, 123 bands, k·p interpolation between the k-points): 86 s on 4 vCPUs (Intel Xeon).", "r²SCAN single point with independent-particle optics (12 atoms, 96 k-points, 1 k-point for the optics, 54 empty bands): 25 s on 4 vCPUs (Intel Xeon).", "Together these used 18 vCPU-minutes."]}}